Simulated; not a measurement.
{"formula": "Cu", "space_group": "P6_3/mmc", "property": "Bader charges", "method": {"name": "r²SCAN, with Bader's analysis of the density", "program": "our DFT code", "known_error": "In our tests on over 100 crystals, our DFT code's and VASP's mean charges of an element differed by 0.01 e in the median, and by about 0.3 e at most, in perchlorates, where our DFT code's match a calculation with all the electrons."}, "notes": ["A Bader charge is not an oxidation state: in a salt it's usually smaller, and in an alloy it also counts how the atoms share the space.", "Our own script averages the atoms' charges, and gives any maximum of the density on a bond between two like atoms of a non-metal or metalloid to those atoms.", "Electrons between the atoms, as in an electride, count as an atom's unless the density has a maximum there."], "structure": {"cell": {"a": 2.528, "c": 8.272}, "sites": [["Cu", "2a", 0, 0, 0], ["Cu", "2c", "1/3", "2/3", 0.25]], "relaxed_in": "r²SCAN", "starting_structure": "a calculated one from the Alexandria database"}, "values": {"mean_charges_e": {"Cu": 0.0}, "mean_basin_volumes_Å3": {"Cu": 11.4}}, "ground_state": {"method": "r²SCAN", "program": "our DFT code", "energy_above_hull_meV_per_atom": 4, "magnetic_order": "none"}, "notes_on_the_results": {"notes": ["The remaining notes are on the crystal's structure and ground state.", "r²SCAN puts another form of this element lower, and its energy above the hull is measured from that."]}, "run_times": {"this_property": ["Our DFT code, r²SCAN single point with Bader charges (4 atoms, 5,408 k-points): 15 s on 4 vCPUs (AMD EPYC)."]}}